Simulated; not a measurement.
{"material": "A free film of brookite (Pbca) TiO2 with (111) faces, 4 layers of cations thick, at its crystal's own lattice, with 7 × (H2O taken up) on each face of the cell", "series": ["A free film of brookite (Pbca) TiO2 with (111) faces, 4 layers of cations thick, at its crystal's own lattice, with both faces ended alike. What changes is the ending.", "A free film of brookite (Pbca) TiO2 with (111) faces, 4 layers of cations thick, at its crystal's own lattice, with n × (H2O taken up) on each face of the cell. What changes is the number n."], "method": "Plane-wave PAW DFT in VASP 6.6.1, with static nuclei and a 600 eV cutoff, on a neutral periodic film of Ti32O78H28 with 14 Å of vacuum and a dipole correction. It was cut from the crystal's r²SCAN+rVV10 structure (indexed on a cell of 9.167, 5.441 and 5.123 Å at 90.0°, 90.0° and 90.0°), with a face of 7.474 × 10.501 Å at 109.5°. Energies are on a 2×1 k-mesh that is shifted off Γ. Levels are on a 2×2 one with Γ, which can miss a band's edge, and so are HSE06's energies, as differences from r²SCAN+rVV10's. One-shot HSE06 is HSE06's energy and levels on r²SCAN+rVV10's orbitals, without self-consistency. There is no vibrational energy, substrate or electrode. The learned potential PET-MAD, with an electrostatic term of ours, relaxed 2669 arrangements of a face on 4 cuts of the crystal, with the inside held, and then 96 whole films. With its steps, r²SCAN+rVV10 relaxed 8 structures, and this is the lowest that keeps the phase. The others ended +0.02, +0.13, +0.18, +0.22, +0.24, +0.25 and +0.25 eV from it. No larger cell was searched, and no other phase unless the film fell into it. Every atom was free, with no symmetry. The other functionals' values are single points on that structure and on its crystal's. By our own marks, a film keeps its phase if at most a twentieth of its middle layers' bonds break, as few are new, and as vectors they lie within 0.35 Å of the crystal's on average. A bond that moves by over 1.2 Å counts as broken.", "known_errors": ["r²SCAN+rVV10's adsorption energies of water, with no vibrations, against 10 heats measured on oxides' powders: 39% off on average (our mark is 25%), and 10 are too large in size; the changes between them are 59% off (mark 50%), and 26 of 33 go the right way. This missed our marks.", "r²SCAN+rVV10's adsorption energies of water and ammonia, with no vibrations, against 6 from thermal desorption off single faces of TiO2 and MgO: 24% off on average (our mark is 25%), and 5 are too large in size; the changes between them are 40% off (mark 50%), and 6 of 6 go the right way. This met our marks.", "r²SCAN+rVV10's surface energies with water, against 7 measured on powders: 62% off on average (our mark is 25%), and 0 are too large in size; the changes between them are 92% off (mark 50%), and 13 of 17 go the right way. This missed our marks.", "The crystals' ionisation energies in HSE06, one-shot or self-consistent, against 9 from photoemission on oxides and GaN: 7% off on average (our mark is 10%), and 3 are too large in size; the changes between them are 71% off (mark 50%), and 24 of 27 go the right way. This missed our marks.", "A search with twice the effort, from another seed, found a lower form, by over 0.02 J/m², in 3 of 34 films with an ending or moved ions that keep their phase. The largest gain was 0.09 J/m², or 8% of their mean surface energy.", "The records give the forms so found, but a film with no such start may have missed as much.", "With hydrogen on the faces, the levels depend on which of several nearly tied arrangements is lowest. In 33 of our first 94 watered films with several forms, those within 0.1 eV of each other differed by over 0.5 eV in the vacuum's step, and by up to 1.9 eV, or 30% of an ionisation energy.", "In PBEsol, Quantum ESPRESSO's energies for each area differ from VASP's by 1.1% on average, in 82 of our bare films.", "On average over the 83 of our bare TiO2 films that had both, one-shot HSE06 differs from self-consistent HSE06 by 1.2% in the energy for each area, -0.04 eV (-0.4%) in the ionisation energy and +0.40 eV (+10.1%) in the gap.", "All these functionals put the anatase, brookite and α-PbO₂-type crystals under rutile, but calorimetry has the first two 27 and 7 meV per cation over it (Ranade et al., 2002), so comparisons of TiO2's phases are biased against rutile."], "doubts": ["Some of these results are doubtful; see the notes after them."], "thickness_at_the_crystal's_density_nm": 1.38, "r²SCAN+rVV10_phase": "Of the 129 bonds that its middle has as cut, it has broken 0, and it has made 0 new. As vectors they lie 0.06 Å from the crystal's. The coordination there is 5.8. So it keeps its phase.", "energies": {"about": "The film's energy over that of its crystal and the gases, for the area of its two faces, so it's their mean. The cell takes up 14 H2O, as free molecules at 0 K.", "surface_energy_J_per_m2": {"r²SCAN+rVV10": -0.474, "r²SCAN": -0.469, "PBEsol": -0.552, "LDA": -0.912, "one-shot HSE06": -0.334}, "the_compound's_usual_phase": "rutile (P4₂/mnm)", "the_film's_energy_over_that_phase's_crystal_and_the_gases_meV_per_cation": {"r²SCAN+rVV10": -152.4, "r²SCAN": -164.1, "PBEsol": -201.1, "LDA": -294.6, "one-shot HSE06": -139.1}, "its_own_crystal's_part_of_that_meV_per_cation": {"r²SCAN+rVV10": -15.8, "r²SCAN": -28.7, "PBEsol": -41.9, "LDA": -31.7, "one-shot HSE06": -42.7}, "coverage": "9.46 × (H2O taken up) per nm²", "energy_of_the_change_from_the_bare_film_eV": {"for": "each (H2O taken up)", "r²SCAN+rVV10": -1.114, "r²SCAN": -0.967, "PBEsol": -0.952, "LDA": -1.338, "one-shot HSE06": -0.791, "methods_agree_on_the_sign": "yes"}}, "r²SCAN+rVV10_stress": {"about": "The film's stress beyond its crystal's, as the mean of its two faces. It's positive where a face would shrink, and x is along the cell's first axis.", "surface_stress_N_per_m": {"xx": -0.5, "yy": 0.11, "xy": 0.02}}, "levels_eV": {"the_top's_vacuum_over_the_bottom's": {"r²SCAN+rVV10": -0.64, "r²SCAN": -0.65, "PBEsol": -0.62, "LDA": -0.61}, "about_the_edges": "Against the vacuum beside each face. The film's own edges are its last filled and first empty levels, wherever in the film they lie. The crystal's edges are those of the bulk, placed by the mean potential at the middle layers' cations, so they leave out surface states and confinement.", "the_film's_own_edges": {"r²SCAN+rVV10": {"top": {"ionisation_energy": 6.23, "electron_affinity": 3.43}, "bottom": {"ionisation_energy": 6.87, "electron_affinity": 4.08}, "gap": 2.79}, "one-shot HSE06": {"top": {"ionisation_energy": 6.92, "electron_affinity": 2.6}, "bottom": {"ionisation_energy": 7.57, "electron_affinity": 3.24}, "gap": 4.32}}, "the_crystal's_edges": {"r²SCAN+rVV10": {"top": {"ionisation_energy": 6.23, "electron_affinity": 3.5}, "bottom": {"ionisation_energy": 6.87, "electron_affinity": 4.15}, "gap": 2.73}, "one-shot HSE06": {"top": {"ionisation_energy": 6.91, "electron_affinity": 2.68}, "bottom": {"ionisation_energy": 7.56, "electron_affinity": 3.32}, "gap": 4.23}}, "change_in_the_crystal's_ionisation_energy_from_the_bare_film_as_the_faces'_mean": {"r²SCAN+rVV10": -1.02, "one-shot HSE06": -1.02, "methods_agree_on_the_sign": "yes"}}, "r²SCAN+rVV10_structure": {"about": "Coordinations are Hoppe's effective ones, with their weighted bond lengths. An anion's charge is Bader's, with its hydrogens'. A face's anions are those down to 1.2 Å under its outer layer of cations. As cut, each layer has cations at more than one height, and the spacings are between the layers' mean heights, not between single planes.", "space_group_within_0.05_A": "P1", "its_cut_leaves_two_like_faces": false, "the_crystal": {"coordination": 5.8, "bond_A": 1.943, "bader_charge_e": 2.35, "anions": ["16 O on 3 cations at 1.96 Å, -1.18 e"]}, "layers_of_cations_from_the_top": {"coordination": [5.3, 5.8, 5.8, 5.6], "bond_A": [1.928, 1.943, 1.943, 1.938], "bader_charge_e": [2.34, 2.35, 2.35, 2.35]}, "spacings_between_them_A": [3.451, 3.455, 3.448], "their_changes_from_the_crystal's_percent": [-0.1, 0.0, -0.2], "each_face's_anions_and_any_foreign_ones_inside": {"top": ["4 O on 2 cations at 1.85 Å, -1.10 e", "8 O on 3 cations at 1.96 Å, -1.19 e", "1 OH on 1 cation at 1.85 Å, -0.58 e", "3 OH on 2 cations at 2.07 Å, -0.64 e", "2 OH2 on 0 cations, +0.00 e", "3 OH2 on 1 cation at 2.19 Å, +0.02 e"], "bottom": ["2 O on 2 cations at 1.83 Å, -1.10 e", "9 O on 3 cations at 1.97 Å, -1.18 e", "4 OH on 1 cation at 1.92 Å, -0.61 e", "2 OH on 2 cations at 2.00 Å, -0.62 e", "1 OH2 on 0 cations, +0.01 e", "3 OH2 on 1 cation at 2.16 Å, +0.02 e"]}, "cell_A": [[7.474, 0.0, 0.0], [-3.512, 9.897, 0.0], [0.0, 0.0, 32.3]], "fractional_positions": {"H": "0.5742 0.0250 0.7838; 0.3596 0.3158 0.7631; 0.4189 0.1848 0.7584; 0.8268 0.6532 0.7541; 0.8310 0.8667 0.7458; 0.6353 0.1074 0.7424; 0.0270 0.9771 0.7400; 0.3462 0.9695 0.7308; 0.3790 0.6803 0.7287; 0.7870 0.4468 0.7226; 0.8955 0.2400 0.7209; 0.6960 0.6805 0.7208; 0.2296 0.8248 0.7150; 0.5752 0.5468 0.6747; 0.0938 0.7192 0.2908; 0.8595 0.0285 0.2821; 0.3399 0.3473 0.2784; 0.7447 0.8250 0.2717; 0.8423 0.6126 0.2677; 0.8233 0.4282 0.2665; 0.3443 0.6859 0.2661; 0.3106 0.5298 0.2607; 0.7582 0.1191 0.2590; 0.0517 0.9858 0.2521; 0.1776 0.1402 0.2492; 0.6593 0.5503 0.2432; 0.1665 0.7990 0.2335; 0.5100 0.1152 0.2162", "O": "0.5268 0.0682 0.7622; 0.7375 0.7008 0.7501; 0.3390 0.2347 0.7472; 0.8924 0.9659 0.7406; 0.9175 0.4648 0.7319; 0.2270 0.9193 0.7163; 0.2865 0.6886 0.7089; 0.7848 0.1756 0.7081; 0.2455 0.4148 0.7052; 0.5962 0.8886 0.6865; 0.5999 0.3778 0.6824; 0.1076 0.1287 0.6780; 0.6131 0.6454 0.6732; 0.4416 0.1333 0.6682; 0.9643 0.6338 0.6659; 0.9385 0.8874 0.6566; 0.9570 0.3761 0.6491; 0.2582 0.5784 0.6361; 0.2968 0.8556 0.6329; 0.7630 0.0986 0.6327; 0.3263 0.3427 0.6250; 0.6149 0.7829 0.6071; 0.6428 0.2718 0.5997; 0.1937 0.0382 0.5992; 0.6974 0.5485 0.5987; 0.9887 0.7526 0.5831; 0.0173 0.2431 0.5754; 0.5103 0.9898 0.5675; 0.0187 0.5083 0.5656; 0.3375 0.4826 0.5603; 0.8453 0.9974 0.5582; 0.3359 0.7462 0.5490; 0.3663 0.2373 0.5415; 0.6585 0.4391 0.5288; 0.7051 0.7143 0.5261; 0.1657 0.9560 0.5259; 0.7343 0.2049 0.5182; 0.0220 0.6411 0.5003; 0.0525 0.1322 0.4927; 0.5915 0.8906 0.4927; 0.0997 0.4070 0.4902; 0.3913 0.6092 0.4770; 0.4209 0.1003 0.4692; 0.9130 0.8488 0.4603; 0.4228 0.3651 0.4584; 0.7414 0.3392 0.4531; 0.2468 0.8561 0.4511; 0.7402 0.6035 0.4429; 0.7695 0.0944 0.4354; 0.0626 0.2962 0.4208; 0.5671 0.8114 0.4197; 0.1121 0.5726 0.4194; 0.1396 0.0638 0.4112; 0.4297 0.5014 0.3934; 0.4559 0.9896 0.3860; 0.9934 0.7442 0.3852; 0.4984 0.2657 0.3833; 0.7982 0.4690 0.3701; 0.8245 0.9556 0.3635; 0.3192 0.7022 0.3534; 0.8195 0.2233 0.3515; 0.1331 0.1913 0.3443; 0.6544 0.7132 0.3410; 0.1480 0.4608 0.3344; 0.1760 0.9500 0.3280; 0.5189 0.4343 0.3130; 0.4578 0.1568 0.3129; 0.9880 0.6722 0.3108; 0.5324 0.9189 0.3076; 0.8262 0.3565 0.2865; 0.8726 0.8742 0.2805; 0.8757 0.1233 0.2743; 0.3973 0.6126 0.2726; 0.2124 0.3174 0.2659; 0.2417 0.8048 0.2581; 0.1793 0.0479 0.2446; 0.7927 0.5610 0.2425; 0.5468 0.0654 0.2376", "Ti": "0.0923 0.5179 0.6894; 0.3270 0.2889 0.6812; 0.8235 0.0108 0.6779; 0.6965 0.2583 0.6574; 0.2164 0.0009 0.6550; 0.4436 0.7508 0.6506; 0.8386 0.7062 0.6343; 0.1335 0.4260 0.6033; 0.5114 0.3949 0.5801; 0.7333 0.1348 0.5749; 0.2359 0.8762 0.5711; 0.1146 0.1169 0.5525; 0.6233 0.8487 0.5523; 0.8457 0.6019 0.5448; 0.2241 0.5717 0.5235; 0.5317 0.2735 0.4952; 0.9122 0.2458 0.4740; 0.1348 0.9959 0.4668; 0.6398 0.7349 0.4655; 0.5209 0.9688 0.4467; 0.0250 0.7106 0.4434; 0.2467 0.4528 0.4384; 0.6334 0.4294 0.4172; 0.9296 0.1352 0.3865; 0.3155 0.1008 0.3670; 0.0510 0.5913 0.3609; 0.5409 0.8521 0.3603; 0.4375 0.5630 0.3386; 0.9317 0.8347 0.3373; 0.6387 0.3161 0.3310; 0.0333 0.2900 0.3087; 0.3786 0.9872 0.2808"}}, "notes_on_the_results": {"doubts": ["The bare film that its change counts from lies on another cut of the crystal, so that change includes rearranging the film from one cut to the other.", "Some of its molecules are on no cation, and can turn at little cost, so its levels and the vacuum's step are those of just one of many nearly tied arrangements."]}, "run_times": ["a crystal's r²SCAN+rVV10 relaxation in VASP, with steps from PET-MAD (24 atoms): 976 s on 16 vCPUs (Intel Xeon).", "a search of the faces with the learned potential PET-MAD, 9 runs (96 to 138 atoms): 672 to 3,429 s each on 16 vCPUs (AMD EPYC, Intel Xeon).", "a film's r²SCAN+rVV10 relaxation in VASP, with steps from PET-MAD, 14 runs (96 to 138 atoms): 1,487 to 4,285 s each on 32 vCPUs (AMD EPYC).", "relaxations with the learned potential PET-MAD, 3 runs (96 to 138 atoms): 28 to 102 s each on 8 vCPUs (AMD EPYC).", "a film's single points in VASP, in r²SCAN+rVV10, r²SCAN, PBEsol and the LDA, with Bader's charges by critic2, 2 runs (96 to 138 atoms): 4,672 to 6,171 s each on 32 vCPUs (AMD EPYC, Intel Xeon).", "a film's one-shot HSE06 single point in VASP, after one in r²SCAN+rVV10, 2 runs (96 to 138 atoms): 3,338 to 6,282 s each on 32 vCPUs (AMD EPYC).", "a crystal's single points in VASP, in r²SCAN+rVV10, r²SCAN, PBEsol and the LDA, with Bader's charges by critic2, 2 runs (24 atoms): 380 to 640 s each on 16 vCPUs (AMD EPYC, Intel Xeon).", "a crystal's one-shot HSE06 single point in VASP, after one in r²SCAN+rVV10, 2 runs (24 atoms): 318 to 846 s each on 16 vCPUs (AMD EPYC).", "a crystal's r²SCAN+rVV10 relaxation in VASP, with steps from PET-MAD (6 atoms): 218 s on 8 vCPUs (AMD EPYC).", "a crystal's single points in VASP, in r²SCAN+rVV10, r²SCAN, PBEsol and the LDA, with Bader's charges by critic2 (6 atoms): 170 s on 8 vCPUs (AMD EPYC).", "a crystal's one-shot HSE06 single point in VASP, after one in r²SCAN+rVV10 (6 atoms): 351 s on 8 vCPUs (AMD EPYC).", "a molecule's r²SCAN+rVV10 relaxation in VASP, and its single points in the other functionals (3 atoms): 457 s on 16 vCPUs (AMD EPYC)."]}